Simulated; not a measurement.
{"formula": "NaOCN", "space_group": "R3m", "property": "large polarons", "method": {"name": "r²SCAN, by Fröhlich's model and Feynman's solution of it, from the band masses, the Born charges and the vibrations at Γ", "program": "dft", "known_error": "In our tests on six simple semiconductors and halides, the electrons' coupling lay within 20% of the value that follows from measurements in five (listed by Devreese, arXiv:cond-mat/0004497) and was half of it in CuCl (whose measured phonon we took from memory), and holes, edges of d or f bands and compounds of Pb, Bi or Po weren't tested."}, "notes": ["Masses are in electron masses, at the polar phonons' energy from each band edge, and α is the Fröhlich coupling. The model leaves out short-range forces, which can trap a carrier whatever its α.", "Here k is in the reciprocal vectors of the cell that is given.", "The remaining notes are on the crystal's structure and ground state.", "A real form can lie above another if it is made at high pressure or temperature. DFT can also misrank two forms, as r²SCAN puts rutile above anatase, and hcp Co above bcc.", "The gap in r²SCAN is typically 20 to 30% too narrow, by our tests."], "caution": "Some of these results are doubtful; see the notes after them.", "values": {"electron_frohlich_coupling": 3.32, "electron_polaron_binding_meV": 146, "electron_polaron_mass_m_e": 1.4, "hole_frohlich_coupling": 7.54, "hole_polaron_binding_meV": null, "hole_polaron_mass_m_e": null, "mean_longitudinal_polar_phonon_meV": 41}, "structure": {"cell": {"a": 3.581, "c": 15.058}, "sites": [["Na", "3a", 0, 0, 0], ["C", "3a", 0, 0, 0.4961], ["O", "3a", 0, 0, 0.577], ["N", "3a", 0, 0, 0.4176]], "relaxed_in": "r²SCAN", "starting_structure": "a calculated one from the Materials Project"}, "ground_state": {"method": "r²SCAN", "program": "dft", "energy_above_hull_meV_per_atom": 79, "magnetic_order": "none"}, "notes_on_the_results": {"notes": ["ε∞ is 2.14 and ε₀ is 4.06, and 1/ε∞ − 1/ε₀, as a mean over directions, is 0.222. The longitudinal polar modes that screen most lie between 34 and 79 meV.", "Electrons, at Γ: the conductivity mass is 0.63, and α uses ⟨√m⟩² = 0.65. Summed over the polar modes, α is 3.32, and with a mean phonon of 42 meV the length √(ħ/2mω) is 11.9 Å. The polaron is bound by 146 meV, and its mass is 1.4.", "Holes, at the zone-boundary point k = (0, 0, 1.5): the conductivity mass is 3.7, and α uses ⟨√m⟩² = 3.3, over 2 bands. Summed over the polar modes, α is 7.54, and with a mean phonon of 41 meV the length √(ħ/2mω) is 5.3 Å. The polaron is bound by 371 meV, and its mass is 110. The bands' mixing, which is left out, would make the polaron heavier. By direction and band, the masses run from about 1.2 to 7.1 or more, so one mass stands for them only roughly. The polaron's binding and mass count as no value, since so strongly coupled a carrier may well trap itself and hop, which a large polaron's model doesn't describe.", "In this method a strain lowers the structure's energy, so it is mechanically unstable, and these values are for it undistorted.", "The remaining notes are on the crystal's structure and ground state.", "The crystal lies 79 meV per atom above another structure of this formula, one from our own calculations in space group R-3c."]}, "run_times": {"this_property": ["r²SCAN DFPT Γ-point phonons, permittivity and Born charges with their ground state (4 atoms, 196 k-points, further k-points of its own for the field's response): 15 s on 4 vCPUs (Intel Xeon 6975P-C).", "r²SCAN single point with band energies, 3 runs (4 atoms, 196 k-points): from 7 s (bands at 7 k-points) to 10 s (bands at 56 k-points) on 4 vCPUs (Intel Xeon), summing to 27 s.", "Together these used 2.8 vCPU-minutes."]}}